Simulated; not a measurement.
{"formula": "K7CaLu2B15O30", "space_group": "R32", "property": "refractive index and optical absorption", "method": {"name": "r²SCAN by independent particles, moved to HSE06's gap, without excitons, local fields, phonons or spin–orbit coupling", "program": "dft", "known_error": "In our tests on 54 crystals with direct gaps over 1.2 eV, it missed the refractive index measured below the gap by 3% on average, while Abbe numbers were about a quarter too high, and absorption near the edge was often only half the measured."}, "notes": ["r²SCAN puts lutetium's filled 4f level too high, so it may form the valence top here or mix into it, where a real crystal's doesn't.", "The onsets share the error of HSE06's gap. In our tests on 19 crystals other than halides to which it gave over 6 eV, HSE06 missed the measured gap, mostly an edge of absorption, by 0.65 eV on average, and was usually too narrow.", "The remaining notes are on the crystal's structure and ground state.", "The gap in r²SCAN is typically 20 to 30% too narrow, by our tests."], "values": {"refractive_index_at_long_wavelengths": 1.54, "electronic_permittivity": 2.38, "refractive_index_at_589_nm": 1.55, "refractive_index_at_589_nm_by_polarisation": {"across c": 1.55, "along c": 1.56}, "birefringence_at_long_wavelengths": 0.004, "birefringence_at_589_nm": 0.004, "abbe_number": 73, "onset_of_direct_absorption_at_1_per_μm_eV": 6.99, "onset_above_band_gap_eV": 0.8, "onset_of_direct_absorption_at_10_per_μm_eV": 8.12, "direct_absorption_at_589_nm_per_μm": 0, "efficiency_of_an_ideal_solar_cell_0.5_μm_thick_by_direct_absorption_percent": 0.0}, "structure": {"cell": {"a": 13.16, "c": 14.889}, "sites": [["K", "3a", 0, 0, 0], ["K", "9d", 0.4896, 0, 0], ["K", "9e", 0.4627, 0, 0.5], ["Ca", "3b", 0, 0, 0.5], ["Lu", "6c", 0, 0, 0.2796], ["B", "9d", 0.7493, 0, 0], ["B", "18f", 0.0806, 0.5541, 0.2754], ["B", "18f", 0.0958, 0.8699, 0.1384], ["O", "18f", 0.0026, 0.8164, 0.08], ["O", "18f", 0.0074, 0.484, 0.2055], ["O", "18f", 0.0343, 0.5964, 0.3386], ["O", "18f", 0.0522, 0.142, 0.6139], ["O", "18f", 0.0582, 0.1602, 0.2041]], "relaxed_in": "r²SCAN", "starting_structure": "a measured one from the Crystallography Open Database"}, "ground_state": {"method": "r²SCAN", "program": "dft", "energy_above_hull_meV_per_atom": 0, "magnetic_order": "none"}, "notes_on_the_results": {"notes": ["Every transition is moved up by 1.28 eV, which makes the least direct gap 6.23 eV, as in HSE06. The band gap in HSE06 is 6.20 eV, and without phonons nothing is absorbed between the two.", "The transition across r²SCAN's least direct gap, at Γ, is weak: its Kane energy 2|p|²/m is 0.09 eV, as a mean over polarisations (0.14 across c and 0.00 along c). That is summed over the 2 transitions within about 0.03 eV of the lowest. The first transition at that point whose mean Kane energy is 1 eV or more lies 2.45 eV higher.", "Direct absorption that is under 1 per μm, but can still matter in a thick piece, begins at the least direct gap of 6.23 eV.", "The polarisations' onsets lie close together: their spread, from where one reaches 1 per μm to where all do, is 0.06 eV.", "Up to 13 eV, the mean ε₂, smoothed by 0.1 eV, has a peak of 2.1 at 11.2 eV."]}, "run_times": {"this_property": ["HSE06 single point with band energies (55 atoms, 2×2×2 k-mesh, bands at 1 k-point): 40 s on 16 vCPUs (AMD EPYC).", "r²SCAN single point with independent-particle optics (55 atoms, 3×3×3 k-mesh, 349 bands, k·p interpolation between the k-points): 55 s on 16 vCPUs (AMD EPYC).", "r²SCAN single point with independent-particle optics (55 atoms, 3×3×3 k-mesh, 1 k-point for the optics, 117 empty bands): 44 s on 16 vCPUs (AMD EPYC).", "Together these used 37 vCPU-minutes."]}}